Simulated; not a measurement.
{"series": "surface segregation, as the dopant changes (its sublattice: cation sites; crystal: InAs; face: (110); cover: none)", "what_changes": "the dopant", "about": "These values are gathered from the members' own records, and the series may have further members that aren't given here. A pair of members is compared in the methods that have both. The methods disagree on it if two put it in opposite orders, each by more than any stated margin, and it's otherwise too close to tell if one is within that margin. Signs are counted likewise. A percentage is null where the mean size is within the margin. Agreement between methods doesn't show that they're right.", "quantities": [{"quantity": "the segregation energy from a deep layer to the lowest site in the outermost layer of the atoms that it replaces, with any cover left in place, in eV", "methods_and_checks": ["Plane-wave PAW DFT on slabs in the DFT code, with no zero-point terms. The structures were relaxed with r²SCAN+rVV10, and any other method is a single point on those. This sort of step missed our check against measurements. Against 6 measured segregation enthalpies on Si(001) and Ge(001), r²SCAN+rVV10 was off by 0.29 eV on average (53% of their mean size), and too low in 4. On the same structures the error was 0.30 eV (53%) in HSE06-D3(BJ), 0.26 eV (47%) in rev-vdW-DF2, 0.28 eV (51%) in RPBE. Of 9 differences over 0.3 eV between those cases, r²SCAN+rVV10 had the right sign in 8, and was off by 0.39 eV (72%) on average. The references are all one laboratory's, from growth that may not have reached equilibrium, and no compound was checked. RPBE has no dispersion term, so can put a state that dispersion binds, as it does a large adsorbed molecule, far too high. The methods' agreement is therefore also counted without it. "], "members": [{"member": "Al", "r²SCAN+rVV10": 0.28, "HSE06-D3(BJ)": 0.29, "rev-vdW-DF2": 0.31, "RPBE": 0.32, "ωB97M-V": 0.27}, {"member": "B", "r²SCAN+rVV10": -0.36, "HSE06-D3(BJ)": -0.35, "rev-vdW-DF2": -0.23, "RPBE": -0.28, "ωB97M-V": -0.36}, {"member": "Be", "note": "Its own record lists a doubt. The program warned of one of its states in HSE06-D3(BJ).", "r²SCAN+rVV10": 0.05, "HSE06-D3(BJ)": -0.1, "rev-vdW-DF2": 0.37, "RPBE": 0.33}, {"member": "Cd", "note": "The program warned of one of its states in HSE06-D3(BJ).", "r²SCAN+rVV10": -0.2, "HSE06-D3(BJ)": -0.39, "rev-vdW-DF2": 0.0, "RPBE": -0.03}, {"member": "Ga", "r²SCAN+rVV10": 0.04, "HSE06-D3(BJ)": 0.04, "rev-vdW-DF2": 0.06, "RPBE": 0.05, "ωB97M-V": 0.0}, {"member": "Ge", "note": "On a finer k-mesh, r²SCAN+rVV10 gives -0.4 eV.", "r²SCAN+rVV10": -0.5, "HSE06-D3(BJ)": -0.58, "rev-vdW-DF2": -0.26, "RPBE": -0.28}, {"member": "Mg", "note": "The program warned of one of its states in HSE06-D3(BJ).", "r²SCAN+rVV10": 0.05, "HSE06-D3(BJ)": -0.16, "rev-vdW-DF2": 0.28, "RPBE": 0.31}, {"member": "Si", "note": "Its own record lists a doubt. On a finer k-mesh, r²SCAN+rVV10 gives -0.36 eV. The program warned of one of its states in HSE06-D3(BJ).", "r²SCAN+rVV10": -0.53, "HSE06-D3(BJ)": -0.64, "rev-vdW-DF2": -0.17, "RPBE": -0.22}, {"member": "Sn", "note": "Its own record lists a doubt. On a finer k-mesh, r²SCAN+rVV10 gives -0.5 eV.", "r²SCAN+rVV10": -0.64, "HSE06-D3(BJ)": -0.72, "rev-vdW-DF2": -0.37, "RPBE": -0.37}, {"member": "Zn", "note": "The program warned of one of its states in HSE06-D3(BJ).", "r²SCAN+rVV10": -0.06, "HSE06-D3(BJ)": -0.26, "rev-vdW-DF2": 0.15, "RPBE": 0.11}], "agreement": {"margin": 0.03, "all methods but RPBE": {"on_each_member's_sign": {"agree": 5, "disagree": 3, "too_close_to_tell": 2}, "on_each_pair's_order": {"agree": 35, "disagree": 7, "too_close_to_tell": 3}}, "all methods": {"on_each_member's_sign": {"agree": 5, "disagree": 3, "too_close_to_tell": 2}, "on_each_pair's_order": {"agree": 35, "disagree": 7, "too_close_to_tell": 3}}, "HSE06-D3(BJ) against r²SCAN+rVV10": {"on_each_member's_sign": {"agree": 8, "disagree": 2}, "on_each_pair's_order": {"agree": 40, "disagree": 1, "too_close_to_tell": 4}, "mean_difference": -0.1, "mean_absolute_difference_as_percent_of_the_mean_size": 38.4, "mean_absolute_difference_in_changes_between_members_as_percent_of_their_mean_size": 28.2}, "rev-vdW-DF2 against r²SCAN+rVV10": {"on_each_member's_sign": {"agree": 8, "disagree": 1, "too_close_to_tell": 1}, "on_each_pair's_order": {"agree": 36, "disagree": 3, "too_close_to_tell": 6}, "mean_difference": 0.201, "mean_absolute_difference_as_percent_of_the_mean_size": 74.2, "mean_absolute_difference_in_changes_between_members_as_percent_of_their_mean_size": 36.1}, "ωB97M-V against r²SCAN+rVV10": {"on_each_member's_sign": {"agree": 2, "disagree": 0, "too_close_to_tell": 1}, "on_each_pair's_order": {"agree": 3, "disagree": 0}, "mean_difference": -0.0167, "mean_absolute_difference_as_percent_of_the_mean_size": 7.4, "mean_absolute_difference_in_changes_between_members_as_percent_of_their_mean_size": 6.2}, "RPBE against r²SCAN+rVV10": {"on_each_member's_sign": {"agree": 8, "disagree": 1, "too_close_to_tell": 1}, "on_each_pair's_order": {"agree": 36, "disagree": 2, "too_close_to_tell": 7}, "mean_difference": 0.181, "mean_absolute_difference_as_percent_of_the_mean_size": 66.8, "mean_absolute_difference_in_changes_between_members_as_percent_of_their_mean_size": 34.4}}}, {"quantity": "the segregation energy from a deep layer to the lowest site in the second outermost layer of the atoms that it replaces, with any cover left in place, in eV", "methods_and_checks": ["Plane-wave PAW DFT on slabs in the DFT code, with no zero-point terms. The structures were relaxed with r²SCAN+rVV10, and any other method is a single point on those. This sort of step missed our check against measurements. Against 6 measured segregation enthalpies on Si(001) and Ge(001), r²SCAN+rVV10 was off by 0.29 eV on average (53% of their mean size), and too low in 4. On the same structures the error was 0.30 eV (53%) in HSE06-D3(BJ), 0.26 eV (47%) in rev-vdW-DF2, 0.28 eV (51%) in RPBE. Of 9 differences over 0.3 eV between those cases, r²SCAN+rVV10 had the right sign in 8, and was off by 0.39 eV (72%) on average. The references are all one laboratory's, from growth that may not have reached equilibrium, and no compound was checked. RPBE has no dispersion term, so can put a state that dispersion binds, as it does a large adsorbed molecule, far too high. The methods' agreement is therefore also counted without it. "], "members": [{"member": "Al", "r²SCAN+rVV10": -0.01, "HSE06-D3(BJ)": -0.03, "rev-vdW-DF2": 0.02, "RPBE": 0.01, "ωB97M-V": -0.02}, {"member": "B", "r²SCAN+rVV10": -0.25, "HSE06-D3(BJ)": -0.3, "rev-vdW-DF2": -0.23, "RPBE": -0.22, "ωB97M-V": -0.27}, {"member": "Be", "note": "Its own record lists a doubt. The program warned of one of its states in HSE06-D3(BJ).", "r²SCAN+rVV10": 0.04, "HSE06-D3(BJ)": -0.19, "rev-vdW-DF2": 0.25, "RPBE": 0.25}, {"member": "Cd", "note": "The program warned of one of its states in HSE06-D3(BJ).", "r²SCAN+rVV10": 0.01, "HSE06-D3(BJ)": 0.01, "rev-vdW-DF2": 0.01, "RPBE": 0.0}, {"member": "Ga", "r²SCAN+rVV10": -0.01, "HSE06-D3(BJ)": -0.02, "rev-vdW-DF2": 0.01, "RPBE": 0.01, "ωB97M-V": -0.01}, {"member": "Ge", "note": "On a finer k-mesh, r²SCAN+rVV10 gives -0.14 eV.", "r²SCAN+rVV10": -0.11, "HSE06-D3(BJ)": -0.15, "rev-vdW-DF2": -0.06, "RPBE": -0.01}, {"member": "Mg", "note": "The program warned of one of its states in HSE06-D3(BJ).", "r²SCAN+rVV10": 0.06, "HSE06-D3(BJ)": 0.04, "rev-vdW-DF2": 0.08, "RPBE": 0.07}, {"member": "Si", "note": "Its own record lists a doubt. On a finer k-mesh, r²SCAN+rVV10 gives -0.2 eV. The program warned of one of its states in HSE06-D3(BJ).", "r²SCAN+rVV10": -0.35, "HSE06-D3(BJ)": -0.39, "rev-vdW-DF2": -0.14, "RPBE": -0.17}, {"member": "Sn", "note": "Its own record lists a doubt. On a finer k-mesh, r²SCAN+rVV10 gives -0.01 eV.", "r²SCAN+rVV10": -0.13, "HSE06-D3(BJ)": -0.16, "rev-vdW-DF2": 0.01, "RPBE": 0.01}, {"member": "Zn", "note": "The program warned of one of its states in HSE06-D3(BJ).", "r²SCAN+rVV10": 0.1, "HSE06-D3(BJ)": 0.09, "rev-vdW-DF2": 0.12, "RPBE": 0.12}], "agreement": {"margin": 0.03, "all methods but RPBE": {"on_each_member's_sign": {"agree": 5, "disagree": 1, "too_close_to_tell": 4}, "on_each_pair's_order": {"agree": 29, "disagree": 7, "too_close_to_tell": 9}}, "all methods": {"on_each_member's_sign": {"agree": 4, "disagree": 1, "too_close_to_tell": 5}, "on_each_pair's_order": {"agree": 26, "disagree": 7, "too_close_to_tell": 12}}, "HSE06-D3(BJ) against r²SCAN+rVV10": {"on_each_member's_sign": {"agree": 6, "disagree": 1, "too_close_to_tell": 3}, "on_each_pair's_order": {"agree": 34, "disagree": 3, "too_close_to_tell": 8}, "mean_difference": -0.045, "mean_absolute_difference_as_percent_of_the_mean_size": 42.1, "mean_absolute_difference_in_changes_between_members_as_percent_of_their_mean_size": 34.6}, "rev-vdW-DF2 against r²SCAN+rVV10": {"on_each_member's_sign": {"agree": 6, "disagree": 0, "too_close_to_tell": 4}, "on_each_pair's_order": {"agree": 34, "disagree": 2, "too_close_to_tell": 9}, "mean_difference": 0.072, "mean_absolute_difference_as_percent_of_the_mean_size": 67.3, "mean_absolute_difference_in_changes_between_members_as_percent_of_their_mean_size": 52.8}, "ωB97M-V against r²SCAN+rVV10": {"on_each_member's_sign": {"agree": 1, "disagree": 0, "too_close_to_tell": 2}, "on_each_pair's_order": {"agree": 2, "disagree": 0, "too_close_to_tell": 1}, "mean_difference": -0.01, "mean_absolute_difference_as_percent_of_the_mean_size": 11.1, "mean_absolute_difference_in_changes_between_members_as_percent_of_their_mean_size": 8.3}, "RPBE against r²SCAN+rVV10": {"on_each_member's_sign": {"agree": 5, "disagree": 0, "too_close_to_tell": 5}, "on_each_pair's_order": {"agree": 31, "disagree": 2, "too_close_to_tell": 12}, "mean_difference": 0.072, "mean_absolute_difference_as_percent_of_the_mean_size": 69.2, "mean_absolute_difference_in_changes_between_members_as_percent_of_their_mean_size": 54.1}}}]}